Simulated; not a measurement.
{"formula": "Sc4GeBiSe2", "space_group": "P2/m", "property": "orbital make-up of the electronic states", "method": {"name": "r²SCAN, with Löwdin's projections of the states", "program": "our DFT code", "known_error": "In our tests on 61 crystals, our DFT code and VASP agreed within 0.05 eV on a centre and 1 point on a share nine times in ten, but another choice of orbitals often changes a share by 10 to 60% of itself, and typically moves a centre by 0.1 eV, or by 0.3 for an early metal's d and 0.7 for a metal's p."}, "notes": ["Our DFT code projects the states on free atoms' orbitals, made orthogonal by Löwdin's method, and our own script averages over energy, so counts and shares are approximate.", "A shell's centre is the mean energy of the middle 80% of its filled states, over all its element's atoms, and its marks are the means around their 10% and 90% points. Its count includes its share of the bonds, so a formally empty shell has one too.", "Energies are from the Fermi level, and states are counted down to −17 eV. A shell may have gaps between its marks, so its centre is a mean and needn't be a level. Weight in a distant band can pull a mark far out, and the centre too.", "Densities of states are of both spins, and are converged to about 5%, except beside narrow peaks and in dips. Those at the Fermi level are averaged over about 0.1 eV, so beside a steep edge they take in its tail.", "The rest of the states lies in shells that aren't named, such as most elements' outer s, or in no orbital, as between the atoms. Most metals' empty p shells aren't projected on, so their neighbours' counts and shares take in part of that weight.", "The d shell of Sc is wide enough to take in part of the neighbours' states, so its weight in the filled states and at the Fermi level can be too high.", "These states are calculated without spin–orbit coupling, which would split Bi 6p and Se 4p."], "structure": {"cell": {"a": 6.895, "b": 3.966, "c": 6.923, "beta": 109.26}, "sites": [["Sc", "2m", 0.2539, 0, 0.7703], ["Sc", "2n", 0.2429, 0.5, 0.2322], ["Ge", "1a", 0, 0, 0], ["Bi", "1f", 0, 0.5, 0.5], ["Se", "1e", 0.5, 0.5, 0], ["Se", "1g", 0.5, 0, 0.5]], "relaxed_in": "r²SCAN", "starting_structure": "a calculated one from the Alexandria database"}, "values": {"filled_shells": {"Sc 3d": {"electrons_per_atom": 1.8, "centre_eV": -2.76, "lower_mark_eV": -7.4, "upper_mark_eV": -0.6}, "Ge 4s": {"electrons_per_atom": 1.5, "centre_eV": -8.64, "lower_mark_eV": -9.0, "upper_mark_eV": -7.1}, "Ge 4p": {"electrons_per_atom": 3.4, "centre_eV": -2.14, "lower_mark_eV": -4.2, "upper_mark_eV": -1.2}, "Bi 6s": {"electrons_per_atom": 1.6, "centre_eV": -11.55, "lower_mark_eV": -11.8, "upper_mark_eV": -10.3}, "Bi 6p": {"electrons_per_atom": 3.9, "centre_eV": -2.85, "lower_mark_eV": -4.9, "upper_mark_eV": -1.4}, "Se 4p": {"electrons_per_atom": 4.8, "centre_eV": -4.75, "lower_mark_eV": -5.9, "upper_mark_eV": -3.1}}, "states_at_the_fermi_level_per_eV_per_atom": 0.3, "mean_states_per_eV_per_atom_in_ranges_from_the_fermi_level": {"−1.5 to 0 eV": 0.29, "−0.3 to 0 eV": 0.24, "0 to 0.3 eV": 0.43, "0 to 1.5 eV": 0.85}, "shares_at_the_fermi_level_percent": {"Sc 3d": 84, "Se 4p": 4, "Bi 6p": 4, "Ge 4p": 3, "the rest": 6}, "states_at_the_fermi_level_per_eV_per_atom_of_its_element": {"Sc 3d": 0.5, "Ge 4s": 0.002, "Ge 4p": 0.07, "Bi 6s": 0.002, "Bi 6p": 0.088, "Se 4p": 0.045}}, "ground_state": {"method": "r²SCAN", "program": "our DFT code", "energy_above_hull_meV_per_atom": 62, "magnetic_order": "none"}, "notes_on_the_results": {"notes": ["Within 1.5 eV of the Fermi level the density of states, per eV and atom and averaged over about 0.1 eV, is highest (1.97) at the upper end of that range. Within 1.5 eV of the Fermi level it is lowest (0.13) at −0.60 eV."]}, "run_times": {"this_property": ["Our DFT code, r²SCAN single point with density of states (8 atoms, 324 k-points, 1,700-point k-mesh for the density of states): 33 s on 16 vCPUs (AMD EPYC)."]}}